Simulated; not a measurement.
{"material": "amorphous SiO₂/largely crystalline HfO₂ with an oxide layer of 75% Nb and 25% Ga", "family": "dipole layers between amorphous silica and largely crystalline hafnia", "design": {"dopant": "Ga", "codopant": "Nb", "share": 75}, "added_cations_1e14_per_cm2": {"Ga": 1.81, "Nb": 5.44}, "method": "Learned potentials made this structure. NEP89 quenched the two films, and PET-MAD relaxed them, and then, with every mass set to 25 u, melted the middle of the stack at 5000 K, held it at 3200 K for 4.5 ps, cooled it to 1400 K in 9 ps and then to 100 K, and relaxed it. r²SCAN at 500 eV (PAW, Γ point, dipole correction) then relaxed it for up to 12 steps, towards 0.12 eV/Å. Atoms tagged 0 stayed where the potentials put them, and those tagged 2 moved as one body. The undoped stacks' and crystalline oxides' values were calculated beforehand in the DFT code, with the same PAW files. A threshold shift is the vacuum step of a blank, which is the same stack with a layer of HfO₂, less this stack's.", "check_against_measurements": "This method missed its check: for six elements, differences between mean shifts were 0.32 V off, where 0.25 was allowed and predicting no change gives 0.44. That supports a large change's direction, and not its size. The other quantities are unchecked. No measured shift was compared for Ga. No measured shift was compared for Nb.", "limits": "There is no silicon channel, gate metal or fixed charge, and the layer was put at the interface by hand. The potentials have no explicit long-range electrostatics. PET-MAD's energies favour large dipoles more than r²SCAN's do, so it probably exaggerates differences between layers. The slab's free faces can set its gap. The melt's height is fixed by an assumed volume for each oxide, which the added thickness mostly repeats.", "note": "This is one small glass. Its step scatters from glass to glass by 0.6 to 1.2 V, depending on the layer, so only the mean of many is a prediction. A state's shares are as the DFT code divides it among the atoms, and another division would give other shares.", "zero_of_the_shifts": "The blank only adds HfO₂ to HfO₂, which should shift nothing, yet its vacuum step lies 0.26 ± 0.05 V from that of the stack with no layer, for an unknown cause. So the zero of these shifts is unsure by about that much, and those from the blank were mostly more negative than the measured ones. This layer's mean shift is negative from the blank and positive from the stack with no layer, so the calculation doesn't show which way it moves a threshold.", "threshold_shift_of_all_cells_V": {"mean": -0.053, "standard_error": 0.064, "cells": 125, "mean_from_the_stack_with_no_layer": 0.201}, "r2SCAN": {"vacuum_step_hafnia_less_silica_eV": -0.743, "slab_gap_eV": 3.449, "highest_filled_state_shares": {"O": 0.95, "Si": 0.01, "Hf": 0.03, "Nb": 0.01, "Ga": 0.0}, "lowest_empty_state_shares": {"O": 0.31, "Si": 0.0, "Hf": 0.05, "Nb": 0.64, "Ga": 0.0}, "threshold_shift_V": -0.782, "largest_force_left_eV_per_angstrom": 0.119, "dopants": {"Ga": {"effective_coordination_number": 4.42, "oxygen_bond_angstrom": 1.872, "share_of_its_oxygens_on_Si": 0.44, "share_of_its_oxygens_on_Hf": 0.33}, "Nb": {"effective_coordination_number": 4.7, "oxygen_bond_angstrom": 1.93, "share_of_its_oxygens_on_Si": 0.22, "share_of_its_oxygens_on_Hf": 0.56}}, "Si_O_Si_bridges": 42, "oxygens_on_one_Si": 11, "O_O_bonds": 0}, "structure_from_the_learned_potentials": {"cell_angstrom": [10.5, 10.5, 30.0], "elements": "O Si Si O O O Si O O O O Si O Si Si O Si Si O O O Si Si O O O O O O O O O Si O O O Si Si O O O Si O O O O Si O Si O Si O O O O Si O O Si Si O O Si Si O O Si O Si O O O Hf O O Hf O O Hf O O O Hf Hf Hf O O Hf O O Hf O O Hf O O O Hf O O O O O O Hf Hf O O O O O O O O O O O Hf Hf O O O O O O Hf Hf O O Hf O O Hf Hf Hf O O O O Hf O Hf Hf Hf O Nb O Nb O O O O O O O Nb Ga O O O O Nb Ga O O Nb O O O Nb", "tags": "11011110011110101111101110110111100101000000001100000110011111001001000012212211222112212211122211111112211121121222122111212212221122222111122111111111111111111111111111", "positions_angstrom": [[1.378, 2.655, 10.107], [1.62, 7.934, 9.61], [0.545, 3.571, 9.078], [0.789, 1.994, 12.678], [10.432, 4.701, 10.091], [8.738, 2.596, 11.598], [4.682, 1.464, 11.959], [4.433, 6.752, 5.491], [5.133, 9.379, 5.987], [9.527, 10.357, 10.971], [4.858, 5.489, 9.724], [7.323, 2.683, 10.956], [9.717, 5.988, 12.337], [8.955, 9.348, 7.128], [9.63, 9.644, 12.475], [5.259, 4.156, 5.547], [2.039, 5.55, 13.364], [9.928, 6.08, 10.751], [0.38, 3.808, 20.767], [4.967, 0.37, 10.734], [6.013, 2.393, 11.852], [8.358, 6.497, 8.382], [2.044, 8.509, 12.286], [4.651, 0.723, 13.374], [3.311, 2.247, 11.724], [4.256, 7.725, 7.929], [7.131, 5.742, 13.435], [8.569, 6.48, 9.965], [6.817, 6.023, 8.305], [2.708, 0.091, 15.132], [8.605, 8.404, 12.463], [9.163, 0.227, 13.571], [6.07, 0.159, 9.615], [9.848, 2.943, 8.104], [9.446, 10.3, 8.342], [1.968, 6.915, 12.512], [4.066, 5.213, 5.925], [10.441, 6.304, 15.647], [5.896, 3.523, 7.958], [5.955, 1.586, 6.032], [10.474, 4.151, 5.815], [6.244, 3.152, 6.412], [1.408, 8.662, 8.165], [2.59, 8.597, 5.924], [10.284, 9.016, 6.202], [8.441, 7.936, 7.702], [3.887, 10.042, 14.196], [0.274, 7.405, 10.29], [6.064, 0.06, 6.646], [7.864, 3.404, 6.225], [1.165, 8.214, 6.632], [2.559, 4.74, 5.478], [1.379, 4.453, 7.981], [7.392, 1.312, 9.812], [3.328, 8.994, 13.116], [1.242, 4.994, 6.429], [0.971, 6.608, 6.461], [2.501, 6.586, 9.466], [1.774, 2.815, 11.729], [8.577, 10.435, 9.72], [7.215, 9.494, 9.714], [7.069, 4.027, 10.128], [9.262, 3.897, 6.89], [3.867, 6.323, 8.718], [2.328, 8.878, 10.712], [5.434, 0.229, 8.146], [4.122, 8.143, 6.33], [0.672, 9.228, 12.71], [6.134, 4.733, 9.019], [9.126, 5.378, 7.531], [7.634, 10.082, 6.489], [3.843, 5.244, 7.524], [1.823, 10.268, 16.884], [5.595, 7.674, 22.706], [5.593, 10.397, 22.512], [5.419, 10.419, 16.993], [9.094, 7.674, 22.704], [7.346, 5.188, 24.467], [0.282, 2.434, 19.31], [3.666, 9.456, 17.6], [9.097, 10.397, 22.513], [0.344, 2.747, 24.517], [9.094, 3.895, 24.094], [7.499, 2.533, 18.88], [7.23, 7.59, 19.077], [3.843, 5.188, 24.467], [9.092, 2.423, 22.704], [9.12, 5.06, 20.382], [3.843, 7.996, 24.519], [7.344, 2.746, 24.522], [9.094, 10.34, 20.393], [10.01, 7.778, 15.06], [5.151, 8.584, 19.864], [9.096, 9.144, 24.096], [0.345, 7.996, 24.518], [0.345, 10.438, 24.469], [1.597, 0.807, 18.641], [2.152, 4.972, 20.392], [0.044, 9.052, 19.916], [3.815, 0.666, 20.711], [7.265, 6.344, 20.849], [7.362, 1.144, 20.893], [0.472, 6.344, 20.736], [0.343, 5.188, 24.467], [2.095, 3.894, 24.094], [3.952, 7.627, 18.543], [0.206, 6.197, 17.211], [9.282, 3.702, 18.829], [7.344, 10.437, 24.469], [2.439, 8.436, 19.75], [9.085, 6.644, 19.112], [9.096, 5.148, 22.51], [2.255, 6.23, 18.768], [2.095, 10.397, 22.512], [5.595, 5.148, 22.511], [5.595, 2.423, 22.706], [6.186, 0.779, 18.658], [5.595, 3.894, 24.094], [7.344, 6.559, 22.993], [5.604, 6.244, 18.816], [8.638, 8.633, 17.648], [3.81, 3.708, 20.266], [2.095, 2.422, 22.704], [1.818, 4.344, 12.305], [3.844, 2.747, 24.52], [3.844, 1.308, 22.995], [5.545, 4.954, 20.357], [7.345, 7.996, 24.521], [2.093, 5.148, 22.511], [2.095, 9.144, 24.095], [7.36, 3.86, 20.419], [7.517, 8.12, 14.953], [0.343, 6.558, 22.993], [5.595, 9.144, 24.096], [0.343, 1.308, 22.994], [2.094, 7.674, 22.702], [3.844, 10.438, 24.47], [1.918, 3.471, 18.715], [9.115, 1.177, 18.894], [2.0, 10.213, 20.354], [10.388, 10.466, 16.246], [7.343, 1.308, 22.995], [3.844, 6.559, 22.993], [5.708, 10.365, 20.425], [1.097, 5.632, 14.693], [7.502, 4.101, 15.327], [1.201, 8.488, 17.452], [8.474, 6.858, 13.642], [7.338, 0.092, 16.2], [6.039, 8.477, 17.514], [6.355, 5.831, 15.931], [3.554, 5.369, 13.972], [5.665, 3.681, 14.953], [5.582, 3.472, 18.662], [9.03, 5.524, 15.22], [3.783, 3.008, 18.283], [5.906, 7.712, 15.807], [5.037, 9.384, 15.15], [7.587, 3.251, 16.93], [3.577, 4.224, 16.861], [4.18, 6.904, 16.36], [0.593, 7.354, 18.802], [9.531, 1.993, 13.145], [7.537, 9.119, 20.305], [3.855, 6.174, 20.903], [8.808, 9.451, 16.04], [8.549, 2.984, 14.324], [4.001, 1.49, 17.264], [0.359, 1.047, 20.895], [4.534, 5.145, 15.558]]}, "structure_after_r2SCAN": {"cell_angstrom": [10.5, 10.5, 30.0], "elements": "O Si Si O O O Si O O O O Si O Si Si O Si Si O O O Si Si O O O O O O O O O Si O O O Si Si O O O Si O O O O Si O Si O Si O O O O Si O O Si Si O O Si Si O O Si O Si O O O Hf O O Hf O O Hf O O O Hf Hf Hf O O Hf O O Hf O O Hf O O O Hf O O O O O O Hf Hf O O O O O O O O O O O Hf Hf O O O O O O Hf Hf O O Hf O O Hf Hf Hf O O O O Hf O Hf Hf Hf O Nb O Nb O O O O O O O Nb Ga O O O O Nb Ga O O Nb O O O Nb", "tags": "11011110011110101111101110110111100101000000001100000110011111001001000012212211222112212211122211111112211121121222122111212212221122222111122111111111111111111111111111", "positions_angstrom": [[1.419, 2.672, 10.084], [1.655, 7.939, 9.595], [0.545, 3.571, 9.078], [0.924, 2.046, 12.662], [10.445, 4.713, 10.068], [8.832, 2.574, 11.529], [4.784, 1.507, 11.929], [4.433, 6.752, 5.491], [5.133, 9.379, 5.987], [9.598, 10.381, 10.942], [4.861, 5.488, 9.725], [7.412, 2.706, 10.908], [9.874, 5.986, 12.312], [8.955, 9.348, 7.128], [9.789, 9.653, 12.427], [5.259, 4.156, 5.547], [2.232, 5.571, 13.29], [9.976, 6.103, 10.726], [0.712, 3.826, 20.682], [5.033, 0.384, 10.735], [6.101, 2.439, 11.796], [8.358, 6.497, 8.382], [2.216, 8.552, 12.236], [4.813, 0.8, 13.354], [3.412, 2.272, 11.66], [4.256, 7.725, 7.929], [7.328, 5.729, 13.362], [8.599, 6.496, 9.962], [6.817, 6.023, 8.305], [2.926, 0.083, 15.061], [8.791, 8.4, 12.409], [9.337, 0.225, 13.541], [6.107, 0.164, 9.601], [9.848, 2.943, 8.104], [9.446, 10.3, 8.342], [2.141, 6.965, 12.49], [4.066, 5.213, 5.925], [10.67, 6.316, 15.574], [5.896, 3.523, 7.958], [5.955, 1.586, 6.032], [10.474, 4.151, 5.815], [6.244, 3.152, 6.412], [1.408, 8.662, 8.165], [2.59, 8.597, 5.924], [10.284, 9.016, 6.202], [8.441, 7.936, 7.702], [4.106, 10.057, 14.126], [0.304, 7.442, 10.28], [6.064, 0.06, 6.646], [7.864, 3.404, 6.225], [1.165, 8.214, 6.632], [2.559, 4.74, 5.478], [1.379, 4.453, 7.981], [7.438, 1.318, 9.776], [3.528, 9.06, 13.005], [1.242, 4.994, 6.429], [0.971, 6.608, 6.461], [2.489, 6.564, 9.442], [1.884, 2.853, 11.681], [8.608, 10.445, 9.725], [7.248, 9.501, 9.725], [7.14, 4.044, 10.078], [9.262, 3.897, 6.89], [3.867, 6.323, 8.718], [2.44, 8.876, 10.644], [5.434, 0.229, 8.146], [4.122, 8.143, 6.33], [0.846, 9.287, 12.641], [6.134, 4.733, 9.019], [9.126, 5.378, 7.531], [7.634, 10.082, 6.489], [3.843, 5.244, 7.524], [2.1, 10.268, 16.825], [5.952, 7.672, 22.607], [5.951, 10.395, 22.413], [5.716, 10.428, 16.899], [9.451, 7.672, 22.605], [7.703, 5.186, 24.368], [0.617, 2.461, 19.228], [3.957, 9.475, 17.523], [9.454, 10.395, 22.414], [0.701, 2.745, 24.418], [9.451, 3.893, 23.995], [7.836, 2.534, 18.803], [7.536, 7.614, 18.984], [4.2, 5.186, 24.368], [9.45, 2.421, 22.605], [9.448, 5.071, 20.286], [4.201, 7.994, 24.42], [7.701, 2.744, 24.424], [9.444, 10.355, 20.297], [10.26, 7.787, 14.967], [5.519, 8.581, 19.771], [9.453, 9.142, 23.997], [0.702, 7.994, 24.42], [0.702, 10.437, 24.371], [1.94, 0.837, 18.554], [2.495, 4.988, 20.298], [0.378, 9.07, 19.8], [4.17, 0.68, 20.601], [7.6, 6.351, 20.743], [7.712, 1.157, 20.788], [0.817, 6.358, 20.646], [0.7, 5.187, 24.368], [2.452, 3.892, 23.995], [4.269, 7.639, 18.477], [0.48, 6.209, 17.127], [9.611, 3.719, 18.735], [7.701, 10.435, 24.371], [2.782, 8.451, 19.695], [9.422, 6.678, 19.048], [9.453, 5.146, 22.411], [2.571, 6.246, 18.668], [2.452, 10.395, 22.414], [5.952, 5.146, 22.412], [5.952, 2.421, 22.608], [6.511, 0.775, 18.556], [5.952, 3.893, 23.995], [7.701, 6.557, 22.895], [5.933, 6.239, 18.705], [8.911, 8.628, 17.533], [4.143, 3.721, 20.201], [2.452, 2.42, 22.606], [1.973, 4.393, 12.208], [4.202, 2.745, 24.421], [4.201, 1.306, 22.896], [5.882, 4.963, 20.258], [7.702, 7.994, 24.422], [2.451, 5.146, 22.412], [2.452, 9.142, 23.996], [7.699, 3.871, 20.328], [7.744, 8.132, 14.883], [0.701, 6.556, 22.894], [5.952, 9.142, 23.997], [0.7, 1.306, 22.895], [2.451, 7.672, 22.604], [4.201, 10.436, 24.372], [2.256, 3.493, 18.653], [9.458, 1.188, 18.802], [2.361, 10.238, 20.264], [10.655, 10.483, 16.185], [7.701, 1.306, 22.897], [4.201, 6.557, 22.894], [6.068, 10.368, 20.328], [1.288, 5.598, 14.612], [7.716, 4.131, 15.263], [1.501, 8.49, 17.372], [8.648, 6.867, 13.611], [7.62, 0.11, 16.086], [6.312, 8.485, 17.418], [6.574, 5.84, 15.842], [3.751, 5.381, 13.878], [5.876, 3.699, 14.885], [5.899, 3.452, 18.609], [9.234, 5.556, 15.18], [4.107, 2.991, 18.224], [6.137, 7.72, 15.726], [5.277, 9.391, 15.038], [7.858, 3.282, 16.86], [3.882, 4.238, 16.821], [4.424, 6.927, 16.265], [0.903, 7.363, 18.723], [9.663, 1.993, 13.073], [7.888, 9.139, 20.202], [4.2, 6.195, 20.788], [9.088, 9.473, 15.94], [8.732, 3.01, 14.246], [4.331, 1.507, 17.153], [0.709, 1.059, 20.8], [4.747, 5.159, 15.468]]}, "run_times": ["melt and quench of 2 cells with the learned potential PET-MAD, 64 runs (170 atoms): 2,083 to 6,668 s each on 4 vCPUs (AMD EPYC, Intel Xeon).", "r²SCAN relaxation, 128 runs (170 atoms): 102 to 1,479 s each on 16 vCPUs (AMD EPYC, Intel Xeon).", "HSE06 single point, 4 runs (170 atoms): 487 to 857 s each on 16 vCPUs (AMD EPYC, Intel Xeon)."]}